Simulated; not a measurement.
{"step": "H in the O vacancy → the vacancy + H on a nearby anion, in a cell of charge +1", "site": "a vacancy of O", "place": "2.9 Å into the amorphous In₃GaZn₂O₈ from interface 1, amorphous In₃GaZn₂O₈ under amorphous HfO₂", "stack": "amorphous HfO₂ on amorphous In₃GaZn₂O₈", "series": ["the reactions of one O vacancy (at O227, a vacancy of O) in a stack of amorphous HfO₂ on amorphous In₃GaZn₂O₈, by the reagent", "the step H in the O vacancy → the vacancy + H on a nearby anion, in a cell of charge +1, at the O vacancy of amorphous In₃GaZn₂O₈ in a stack of amorphous HfO₂ on amorphous In₃GaZn₂O₈, by its depth at interface 1, amorphous In₃GaZn₂O₈ under amorphous HfO₂", "H in the O vacancy → the vacancy + H on a nearby anion, in a cell of charge +1, at the vacancy that O227 leaves in a stack of amorphous HfO₂ on amorphous InGa₃Zn₂O₈, and in stacks made from the same glass, by the channel's share of In among In and Ga"], "model": "The clean cell has 260 atoms and is 11.0 × 11.0 Å in the plane. It repeats 14 Å of amorphous In₃GaZn₂O₈ and 12 Å of amorphous HfO₂, with no vacuum. The periodic stack has 14 Å of amorphous In₃GaZn₂O₈ and 12 Å of amorphous HfO₂, with two abrupt interfaces and no hydrogen. Both glasses were melted and quenched together, with walls to keep their cations from mixing, on the learned potential NEP89, and then annealed on the learned potential PET-MAD, while a restraint kept the layers from polarising along the normal. This one was chosen from 8 that r²SCAN relaxed, by their energies, gaps, built-in fields and odd coordinations. It was quenched as InGaZnO₄, and In then replaced half of the Ga, evenly in depth and on the sites with more neighbours. r²SCAN aged it by keeping whichever of 812 local disturbances lowered it, and relaxed its atoms and its period at a fixed area. The glass rearranged on that replacement, with atoms moving by up to 2.3 Å, so a site may have other neighbours than in the InGaZnO₄ stack. The disorder of so small a cell leaves a built-in field of about 0.4 V/nm in the amorphous In₃GaZn₂O₈, in r²SCAN. It is one model of many possible local structures.", "method": "Plane-wave PAW DFT in our DFT code, with waves that fade out about a cutoff of 510 eV and end at 561, the one k-point (¼, ¼, ¼) and 0.01 eV of Gaussian smearing. A model of springs sketched routes for this step, with its possible partners and the sides from which they meet. A learned potential followed those, and proposed 4 routes. The meta-GGA r²SCAN took a single point at each one's top, and relaxed the ends of each, with all atoms free in a fixed lattice. It ran a climbing-image nudged elastic band of five inner images on 1 of them. The screened hybrid HSE06 then relaxed that route's ends and band again. The values in the double range-separated hybrid HISS are single points on HSE06's structures. A charge's periodic images are removed by this study's own solution of Komsa and Pasquarello's model for layered dielectrics. A band edge is the bulk's in the same functional, lined up by the potential in its layer. Every functional's start, top and end were solved with a search for lower electronic states. This is one step at one site of one model, and another mechanism can be lower. The energies have no vibrations, tunnelling or temperature.", "known_errors": "Against 10 measured activation energies of H₂'s reaction with dangling bonds and of the H's loss, with zero-point terms, HSE06 was 0.35 eV off on average (16% of their size). That missed our marks, but beat predicting no change between like cases. The others' mean misses were: HISS 0.36 eV (17%), r²SCAN 0.39 eV (18%). At the Si and Ge of a channel, its barriers counted from H₂ in the gas were on average 0.33 eV too low (21%), and its energies to free an H atom 0.48 eV too high (18%). Some of the measured barriers count from H₂ dissolved in the oxide, which could move that first error by 0.1 eV (6%) either way. Those are all in Si, SiGe, SiC or SiO₂, and no other material's, passivant's or step's energy was checked. In 162 cases drawn at random, a wider search from another seed found a top over 0.1 eV lower in r²SCAN for 11, by up to 1.05 eV (65% of its barrier). In 124 cases, VASP's r²SCAN barrier on the same structures differed by 0.01 eV on average (0.9%).", "notes": ["In r²SCAN another route's end, with the products placed otherwise, lies 0.38 eV under this one's, so the barrier from there is that much higher.", "The two paths differ in whether In26–H261 changes, so some of the functionals' spread may come from that."], "conventions": "The reaction energy is the end's less the start's. Each is this route's own local minimum, with the reactants or the products side by side, and their lowest form can lie well under it. Atoms keep their numbers in the clean stack, but for added ones and the site's own H, which follow those, and z runs across the layers. Each near atom is given in one periodic image, so a bond may cross the cell's edge. An IAO charge is an atom's charge in our DFT code's intrinsic atomic orbitals. This thin cell's gap is wider than the bulk's, so it can hold a carrier on atoms that it would leave in a thick layer.", "bonds_in_HSE06": {"broken": ["In21–H261", "In26–H261", "In30–O197"], "formed": ["In21–In26", "O197–H261"]}, "barrier_eV": {"HSE06": 1.19, "HISS": 1.4, "r²SCAN": 1.18}, "reverse_barrier_eV": {"HSE06": 0.88, "HISS": 0.9, "r²SCAN": 0.76}, "reaction_energy_eV": {"HSE06": 0.32, "HISS": 0.5, "r²SCAN": 0.42}, "agreement_of_the_functionals": {"spread_of_the_barrier": "0.22 eV, or 18% of HSE06's barrier", "all_give_the_reaction_energy_one_sign": true}, "paths": {"HSE06": {"distance_along_it_angstrom": [0.0, 0.39, 0.79, 1.18, 1.59, 2.1, 2.63], "uncorrected_energy_eV": [0.0, 0.04, 0.22, 0.67, 1.2, 0.42, 0.32], "lengths_angstrom": {"Ga20–H261": [2.54, 2.47, 2.39, 2.3, 2.21, 2.24, 2.33], "In21–In26": [3.39, 3.4, 3.36, 3.26, 3.17, 3.05, 2.95], "In21–H261": [1.83, 1.82, 1.8, 1.79, 1.91, 2.25, 2.42], "In26–H261": [2.14, 2.12, 2.11, 2.21, 2.36, 2.52, 2.54], "In30–O197": [2.38, 2.43, 2.58, 2.8, 3.05, 3.14, 3.06], "O197–H261": [2.88, 2.71, 2.38, 1.94, 1.42, 0.99, 0.97]}}, "r²SCAN": {"distance_along_it_angstrom": [0.0, 0.56, 1.13, 1.68, 2.04, 2.44, 2.77], "uncorrected_energy_eV": [0.0, 0.06, 0.47, 1.18, 0.65, 0.44, 0.41], "lengths_angstrom": {"Ga20–H261": [2.56, 2.51, 2.36, 2.23, 2.2, 2.28, 2.32], "In21–In26": [3.39, 3.38, 3.3, 3.18, 3.14, 3.03, 2.99], "In21–H261": [1.86, 1.84, 1.81, 1.92, 2.15, 2.33, 2.41], "In30–O197": [2.41, 2.54, 2.81, 3.12, 3.26, 3.13, 3.09], "O197–H261": [2.91, 2.7, 2.13, 1.43, 1.02, 0.98, 0.98]}}}, "hydrogen's_vibrations_in_r²SCAN": {"moving_atoms_with_all_others_held": ["H261"], "harmonic_modes_per_cm": {"start": [695, 851, 1453], "top": ["1189i", 1045, 1189], "end": [727, 943, 3338]}, "zero_point_energy_to_add_eV": {"barrier": {"H": -0.047, "D": -0.034}, "reverse_barrier": {"H": -0.172, "D": -0.122}, "reaction_energy": {"H": 0.125, "D": 0.088}}}, "rates": {"about": "Estimates as (kT/h) exp(−barrier/kT), with any zero-point term above, and with no entropy or tunnelling. They are for atoms that already lie as at that end, so the supply of a reactant isn't in them. A barrier under 0.15 eV has none, nor has a path with no top between its ends, or an end that is held or that lies over a dip. The isotope ratio is from the harmonic partition functions of the modes above. An error of 0.1 eV is a factor of 18 at 125 °C, and of 6 at 400 °C.", "forward at 125 °C": {"log10_per_second": {"HSE06": -1.5, "HISS": -4.2, "r²SCAN": -1.4}, "spread_in_decades": 2.8, "rate_over_that_with_D_for_every_moving_H": 1.7}, "forward at 400 °C": {"log10_per_second": {"HSE06": 4.6, "HISS": 3.0, "r²SCAN": 4.7}, "spread_in_decades": 1.7, "rate_over_that_with_D_for_every_moving_H": 1.5}, "reverse at 125 °C": {"log10_per_second": {"HSE06": 4.0, "HISS": 3.7, "r²SCAN": 5.5}, "spread_in_decades": 1.8, "rate_over_that_with_D_for_every_moving_H": 4.7}, "reverse at 400 °C": {"log10_per_second": {"HSE06": 7.8, "HISS": 7.7, "r²SCAN": 8.7}, "spread_in_decades": 1.0, "rate_over_that_with_D_for_every_moving_H": 2.6}}, "electrons_in_HSE06": {"gap of amorphous In₃GaZn₂O₈, eV": 2.26, "start": {"iao_charges": {"H261": -0.23, "Ga12": 1.05, "Ga20": 1.02, "In21": 1.09, "In26": 1.16, "O197": -0.81}}, "top": {"iao_charges": {"H261": 0.1, "Ga12": 1.05, "Ga20": 1.02, "In21": 0.87, "In26": 1.09, "O197": -0.8}, "localised orbitals over the valence edge of amorphous In₃GaZn₂O₈": [{"eV": 1.03, "spin": "both", "filling": 1.0, "largest_shares": {"H261": 0.22, "O197": 0.2, "In21": 0.12, "O85": 0.06}}]}, "end": {"iao_charges": {"H261": 0.35, "Ga12": 1.03, "Ga20": 1.01, "In21": 0.75, "In26": 0.93, "O197": -0.73}, "localised orbitals over the valence edge of amorphous In₃GaZn₂O₈": [{"eV": 1.21, "spin": "both", "filling": 1.0, "largest_shares": {"In21": 0.22, "In26": 0.11, "O85": 0.1, "O95": 0.08}}]}}, "ends_in_HSE06": {"start": [{"atom": "H261", "bonds_angstrom": {"In21": 1.835, "In26": 2.137}, "bond_angles_degrees": [116.8]}, {"atom": "Ga12", "bonds_angstrom": {"O212": 1.842, "O112": 1.863, "O196": 1.865, "O95": 1.868}, "bond_angles_degrees": [94.3, 94.5, 105.9, 106.1, 120.7, 126.4]}, {"atom": "Ga20", "bonds_angstrom": {"O83": 1.869, "O197": 1.948, "O82": 1.957, "O112": 1.967, "O218": 1.99}}, {"atom": "In21", "bonds_angstrom": {"H261": 1.835, "O85": 2.018, "O213": 2.161, "O237": 2.195, "O82": 2.196}}, {"atom": "In26", "bonds_angstrom": {"O95": 2.048, "O251": 2.059, "O105": 2.13, "H261": 2.137, "O191": 2.212, "O211": 2.336}}, {"atom": "O197", "bonds_angstrom": {"Ga20": 1.948, "In29": 2.159, "In33": 2.255, "In30": 2.379}, "bond_angles_degrees": [89.3, 93.4, 93.6, 115.1, 115.4, 139.9]}], "end": [{"atom": "H261", "bonds_angstrom": {"O197": 0.972}}, {"atom": "Ga12", "bonds_angstrom": {"O212": 1.841, "O112": 1.857, "O196": 1.863, "O95": 1.868}, "bond_angles_degrees": [93.5, 93.9, 106.5, 107.6, 118.4, 127.9]}, {"atom": "Ga20", "bonds_angstrom": {"O83": 1.852, "O218": 1.916, "O82": 1.93, "O112": 1.957, "O197": 2.003}}, {"atom": "In21", "bonds_angstrom": {"O85": 2.037, "O237": 2.207, "O82": 2.351, "O213": 2.445, "In26": 2.952}}, {"atom": "In26", "bonds_angstrom": {"O95": 2.097, "O251": 2.12, "O105": 2.16, "O191": 2.227, "O211": 2.473, "In21": 2.952}}, {"atom": "O197", "bonds_angstrom": {"H261": 0.972, "Ga20": 2.003, "In33": 2.327, "In29": 2.395}, "bond_angles_degrees": [79.2, 93.3, 94.1, 97.2, 117.1, 149.6]}]}, "near_atoms_in_HSE06_angstrom": {"start": {"H261": [0.19, -0.97, 0.49], "O197": [0.4, 1.31, -1.26], "In21": [0.35, 0.08, 1.99], "Ga20": [1.98, 0.25, -0.84], "O251": [-2.01, 0.41, 0.17], "In26": [-1.78, -1.62, -0.02], "O112": [1.51, -1.55, -1.49], "O82": [2.1, 0.94, 0.99], "O211": [-1.22, -1.09, -2.22], "In29": [-1.64, 1.04, -1.91], "In33": [-0.14, 2.88, 0.26], "O213": [-0.59, 2.03, 2.05], "Ga12": [1.13, -2.92, -0.29], "O95": [-0.63, -3.3, 0.2], "O85": [-0.98, -0.91, 3.14], "O237": [1.95, -1.22, 2.75], "O218": [3.68, -0.67, -0.36], "O83": [2.88, 1.15, -2.21], "O79": [1.74, 3.5, -0.49], "O209": [-1.38, 3.47, -1.28], "In15": [3.61, -0.39, 1.75], "Zn58": [3.1, 2.68, 0.85], "O212": [2.18, -3.46, 1.13], "O185": [-1.25, 1.7, -3.81], "In30": [1.64, 2.94, -2.46], "Zn42": [3.89, -1.92, -2.01]}, "top, those over 0.1 Å from the start": {"H261": [0.0, 0.0, 0.0], "O197": [0.26, 1.02, -0.96], "In21": [0.3, -0.08, 1.88], "O251": [-2.23, 0.42, 0.09], "In29": [-1.75, 1.06, -1.92], "O95": [-0.57, -3.23, 0.26], "O85": [-0.99, -0.84, 3.24], "O83": [2.79, 1.21, -2.21], "In30": [1.81, 3.12, -2.53]}, "end, those over 0.1 Å from the start": {"H261": [-0.24, 0.41, -0.44], "O197": [0.24, 1.03, -1.02], "In21": [0.23, -0.24, 1.84], "O251": [-2.18, 0.47, -0.02], "In26": [-1.7, -1.6, 0.07], "O211": [-1.26, -1.04, -2.3], "In29": [-1.92, 1.02, -2.06], "In33": [-0.24, 2.89, 0.28], "O95": [-0.63, -3.4, 0.13], "O85": [-0.98, -0.66, 3.43], "O237": [1.95, -1.32, 2.71], "O83": [2.75, 1.21, -2.21], "O79": [1.65, 3.4, -0.53], "In30": [1.82, 3.16, -2.54]}}, "run_times": ["r²SCAN relaxation in our DFT code (260 atoms): 135 s on 16 vCPUs (AMD EPYC).", "r²SCAN single point with a search for lower states in our DFT code, 4 runs (260 atoms): 209 to 334 s each on 32 vCPUs (AMD EPYC, Intel Xeon).", "sketches of the reaction's routes from a model of springs: 5 s on 2 vCPUs (AMD EPYC).", "searches for saddles and their ends with a learned potential, and not DFT (260 atoms): 38 s on one shared H100.", "r²SCAN single point in our DFT code, 4 runs (260 atoms): 85 to 120 s each on 16 vCPUs (AMD EPYC, Intel Xeon).", "r²SCAN relaxation of a reaction's end in our DFT code, 8 runs (260 atoms): 171 to 413 s each on 16 vCPUs (AMD EPYC).", "r²SCAN elastic band in our DFT code (260 atoms): 698 s on 32 vCPUs (AMD EPYC).", "HSE06 relaxation in our DFT code (260 atoms): 35 s on one H200.", "HSE06 single point with a search for lower states in our DFT code (260 atoms): 1,199 s on 32 vCPUs (AMD EPYC).", "HSE06 relaxation of a reaction's end in our DFT code, 2 runs (260 atoms): 26 to 27 s each on one H200.", "HSE06 elastic band in our DFT code (260 atoms): 120 s on one H200.", "HSE06 single point with a search for lower states in our DFT code, 3 runs (260 atoms): 61 to 63 s each on one H200.", "HISS single point with a search for lower states in our DFT code, 3 runs (260 atoms): 77 to 98 s each on one H200.", "HISS single point with a search for lower states in our DFT code (260 atoms): 1,479 s on 32 vCPUs (AMD EPYC).", "r²SCAN displacements of hydrogen in our DFT code, 3 runs (260 atoms): 339 to 435 s each on 16 vCPUs (AMD EPYC, Intel Xeon)."]}